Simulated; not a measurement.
{"formula": "CeWO4Cl", "space_group": "P2_1/c", "property": "the gap in a hybrid made for molecules, with unscreened exchange at long range", "method": {"name": "a long-range corrected hybrid, starting from the crystal as relaxed in r²SCAN+U (U = 1 eV on Ce and 3 eV on W)", "program": "dft", "settings": {"hybrid": "LC-wPBE"}, "run_in": "LC-ωPBE", "as_run": ["The DFT code calculated the crystal as relaxed in r²SCAN+U, with no atom moved and in its magnetic order, in LC-ωPBE, which has no exact exchange at short range and 100% at long range, on PBE."], "in_general": "CAM-B3LYP (Yanai et al., 2004) and LC-ωPBE (Vydrov and Scuseria, 2006) lack a crystal's screening. Spin–orbit coupling and zero-point motion are left out. Allowing for those, in our tests CAM-B3LYP's gaps were 1 to 3 eV too wide in semiconductors and main-group oxides, and LC-ωPBE's 4 to 5, reaching 5 and 7 with partly filled d shells. CAM-B3LYP was within about 1 eV in alkali halides and alkaline-earth fluorides. The DFT code gives the levels and the moments. Our own scripts find the band edges, taking levels between the k-mesh's points from a like hybrid of shorter range."}, "notes": ["The DFT code calculated the crystal as relaxed in r²SCAN+U, with no atom moved and in its magnetic order, in LC-ωPBE, which has no exact exchange at short range and 100% at long range, on PBE."], "structure": {"cell": {"a": 19.69, "b": 5.961, "c": 7.734, "beta": 101.31}, "sites": [["Ce", "4e", 0.1049, 0.193, 0.1787], ["Ce", "4e", 0.3951, 0.6947, 0.574], ["W", "4e", 0.1776, 0.7486, 0.4875], ["W", "4e", 0.3225, 0.248, 0.8104], ["O", "4e", 0.1333, 0.0188, 0.4734], ["O", "4e", 0.1353, 0.0138, 0.91], ["O", "4e", 0.1701, 0.6854, 0.7148], ["O", "4e", 0.2321, 0.2482, 0.241], ["O", "4e", 0.2679, 0.7419, 0.0091], ["O", "4e", 0.3295, 0.1851, 0.0449], ["O", "4e", 0.3652, 0.5136, 0.2759], ["O", "4e", 0.3667, 0.5186, 0.8398], ["Cl", "4e", 0.0103, 0.734, 0.6311], ["Cl", "4e", 0.4896, 0.234, 0.1206]], "relaxed_in": "r²SCAN+U (U = 1 eV on Ce and 3 eV on W)", "starting_structure": "a measured one from the Crystallography Open Database"}, "values": {"band_gap_by_LC-ωPBE_in_eV": 8.73}, "notes_on_the_results": {"notes": ["Band gap (LC-ωPBE): 8.73 eV, direct, at the zone-boundary point k = (0.5, 0, 0). Both edges belong to the majority spin. The conduction bands are as low at Γ, to within 0.01 eV. r²SCAN+U's own gap is 1.39 eV, and direct. Here k is in the reciprocal axes of the conventional cell.", "Moments in LC-ωPBE: Ce2 0.95 (0.95 before), Ce1 0.95 (0.95 before) μB, with a net moment of 0.50 μB per formula unit."]}, "run_times": {"this_calculation": ["LC-ωPBE single point, with its SCF unconverged (56 atoms, 8 k-points, spin-polarised): 2.8 min on 32 vCPUs (AMD EPYC).", "LC-ωPBE single point (56 atoms, 8 k-points, spin-polarised): 2.6 h on 32 vCPUs (AMD EPYC).", "The DFT code, double-range-separated hybrid single point with band energies, with its SCF unconverged (56 atoms, 8 k-points, bands at 4 k-points, spin-polarised): 4.9 min on 32 vCPUs (AMD EPYC).", "The DFT code, double-range-separated hybrid single point with band energies (56 atoms, 8 k-points, bands at 4 k-points, spin-polarised): 77 min on 32 vCPUs (AMD EPYC).", "Together these used 127 vCPU-hours."]}}